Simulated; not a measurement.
{"formula": "La3Co", "space_group": "Pnma", "property": "electron–phonon coupling and superconductivity", "method": {"name": "An attempt at harmonic phonons and their coupling to the electrons by linear response in r²SCAN, without spin–orbit coupling, and then at the isotropic Eliashberg equations, with an assumed μ* of 0.13, the conventional value (arXiv:cond-mat/9604124), which we take at the phonons' root mean square energy", "program": "dft", "known_error": "In our tests on 39 superconductors it gave 0.3 to 5.5 times the measured transition temperature, and typically 1.3 times, on 20 its λ was typically 1.5 times the value inferred from experiment, and a few metals that hardly superconduct, or don't, got transitions of up to 12 K."}, "notes": ["The remaining notes are on the crystal's structure and ground state.", "r²SCAN puts the magnetic metals Cr, Fe and Co too low in energy beside many of their compounds, so one that has been made can seem unstable, most of all where that element is among its competing phases."], "caution": "Some of these results are doubtful; see the notes after them.", "structure": {"cell": {"a": 7.027, "b": 10.043, "c": 6.788}, "sites": [["La", "4c", 0.0777, 0.25, 0.1294], ["La", "8d", 0.1451, 0.0681, 0.672], ["Co", "4c", 0.3658, 0.25, 0.9526]], "relaxed_in": "r²SCAN", "starting_structure": "a calculated one from the Materials Project"}, "values": {"electron_phonon_coupling_lambda": null, "superconducting_temperature_K": null}, "measured": ["The measured superconducting critical temperature is 4.5 K (quoted by Strychalska et al., Physica C Superconductivity, 2016)."], "ground_state": {"method": "r²SCAN", "program": "dft", "energy_above_hull_meV_per_atom": 29, "magnetic_order": "ferromagnetic"}, "notes_on_the_results": {"notes": ["No value is given. The ground state has moments, which a run in PBEsol didn't keep, and this calculation is of the crystal without them.", "Its Fermi surface has features that are too fine for the mesh. There were 2 runs, in which the phonons' mesh, the k-points and the Fermi surface's mesh stood for supercells of the following widths. At 12, 36 and 97 Å, the Fermi surface wasn't well resolved, and λ was 1.38. At 12, 36 and 145 Å, the same happened. No larger mesh was tried, by our limits on a calculation's memory and time. The run's numbers follow all the same. They may be far off.", "The DFT code relaxed the crystal again in r²SCAN, where its volume is 0.9% smaller and its cell's proportions change by 3%. Linear response gave its harmonic phonons and their coupling to the electrons, on a mesh that stands for a supercell 12 Å wide. The electrons' smearing of 0.4 eV, with which the phonons were calculated, can hide a weak charge-density wave. For the sums over the Fermi surface, the phonons and their coupling were interpolated onto a much denser mesh.", "Coupling: λ = 1.38, with 1.16 states per eV per atom at r²SCAN's Fermi level. The density of states is averaged over much less than 0.1 eV, and a mean over that range differs from it. The phonons that couple have a logarithmic mean of 7.5 meV and a root mean square of 8.9 meV, so λ⟨ω²⟩ = 109 meV². That product goes inversely as the mass of the atoms that move, so it weighs light atoms most, and compares the strength of scattering only between crystals of like masses. The highest phonon is 17.4 meV.", "Phonons under 7.7 meV give half of λ. By wavevector, the 45% of the zone that couples most strongly gives half. The three lowest of the 48 branches give 14%. By the atoms that move, La gives 1.10 and Co gives 0.28.", "Transition: the isotropic Eliashberg equations give 8.6 K with an assumed repulsion of μ* = 0.13 at the phonons' root mean square energy, 9.8 K with 0.10 and 7.5 K with 0.16. McMillan's formula gives 8.2 K, and Allen and Dynes's 9.0 K.", "The anisotropic equations, which let the gap vary over the Fermi surface as it can in a clean crystal, and follow the density of states away from the Fermi level, give 8.7 K. At a quarter of that temperature, the middle 90% of the states at the Fermi level have gaps of 1.38 to 1.84 meV, a spread of 29% of their mean.", "The coupling makes the electrons 1 + λ = 2.38 times as heavy, and with that their heat capacity over the temperature is γ = 26.09 mJ/(mol K²) per formula unit. The bands alone give a plasma energy of E = 1.8 eV and a Fermi speed of v = 0.18 × 10⁶ m/s, in the mean over directions. Without defects, the London penetration depth is then ħc√(1 + λ)/E = 167 nm. Mitrović's fit gives a superconducting gap of Δ = 1.57 meV for the isotropic transition, and so a coherence length of ħv/(πΔ(1 + λ)) = 10.1 nm.", "With an eighth of the points on the mesh for the Fermi surface, λ comes out within 1%, and the transition within 0.1 K. The density of states on the mesh for the Fermi surface is 13% above the converged one, so λ is probably about as much too high. The figure that is given for the states at the Fermi level is the converged one, and not the mesh's. These numbers are from the run at 12, 36 and 145 Å. At q = (0, 0.5, 0), q = (0, 0.5, 0.5), q = (0.5, 0, 0), q = (0.5, 0, 0.5), q = (0.5, 0.5, 0) and q = (0.5, 0.5, 0.5) in the reciprocal axes of the cell that is given, where a distortion would double the primitive cell, the phonons are merely interpolated, so an instability there could be missed.", "Its λ is over 1.3, and one so large is often overstated. In our test, three compounds with one got about two to four times the λ that measurements give. Spin fluctuations are left out, and if they are strong here they would lower the transition, or remove it.", "The remaining notes are on the crystal's structure and ground state.", "DFT often gives a metal weak moments that the real one lacks, so this one's may not be real."]}, "run_times": {"this_property": ["r²SCAN single point (16 atoms, 24 k-points): 24 s on 4 vCPUs (Intel Xeon).", "r²SCAN single point (16 atoms, 200 k-points): 13 s on 16 vCPUs (AMD EPYC).", "r²SCAN relaxation (16 atoms, 90 k-points, 9 steps): 53 s on 16 vCPUs (Intel Xeon).", "r²SCAN DFPT electron–phonon coupling with its ground state, Boltzmann resistivity and Eliashberg equations, 2 runs (16 atoms, 108 k-points, 4-point q-mesh): 2.1 h (6,912-point fine k- and q-mesh) and 2.8 h (2,048-point fine k- and q-mesh) on 60 vCPUs.", "Together these used 293 vCPU-hours."]}}